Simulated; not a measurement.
{"material": "amorphous Sn₅₈Al₂₁In₂₁ oxide", "family": "amorphous oxide semiconductors", "design": {"base": "Sn", "second": "In", "second_percent": 21, "third": "Al", "third_percent": 21, "fourth": null, "fourth_percent": 0}, "nominal_atomic_percent": {"Al": 7.53, "In": 7.53, "O": 64.16, "Sn": 20.79}, "method": "One cell of this glass, which learned potentials quenched from the melt and DFT then relaxed. One cell's values scatter about the glass's. Springs kept the hot anions from pairing. So fast a quench leaves more disorder than a real glass has, and the composition may really crystallise or unmix. VASP then calculated the cells in r²SCAN+rVV10 at one k-point, without spin. A cell counts as relaxed if no force is over 0.15 eV/Å. A learned potential proposes how the ions follow a strain or a field, and directions in which it slides are pinned. That can leave one cell's modulus a fifth too high. The moduli are Voigt's averages, an upper bound. Neighbours are counted within 1.32 times the cation's usual distance to its three nearest anions, and their means are over the cations. The mean bond length averages each kind of bond's median. The formation energy is from the elements' crystals and molecules, whose runs had their own cutoff and k-meshes, with no correction. The electrons' responses are plain r²SCAN's. ε∞ is from our DFT code, by perturbation theory on a 3×3×3 mesh, with the cells as VASP had relaxed them. The ions' part of κ is VASP's, with Born charges from a finite field at one k-point. The spectrum is VASP's, of independent electrons on a 3×3×3 mesh, with the empty bands raised by HSE06's shift. Tauc's line is fitted where α is 30,000 to 200,000 per cm, and no gap is given where it ends well below the cells' lowest transitions. The index is at 633 nm, from our DFT code's ε∞, with that spectrum's dispersion.", "check_against_measurements": {"summary": "Against measurements on dense films and bulk glasses of oxides and oxynitrides, this method's mean error, and its root-mean-square error in a change, were: density 1% low and 5% (45 cases); Young's modulus 18% low and 21% (29 cases); index 1% high and 3% (34 cases); dielectric constant κ 3% low and 37% (76 cases); Tauc gap 13% low and 23% (31 cases, and 1 with no value). Over amorphous materials of all sorts, they were 1% high and 2% for 50 bond lengths, and 1% high and 13% for 53 coordination numbers. No formation energy or thermal conductivity was compared. Those cases had ε∞ from VASP's finite field at one k-point, so the index and κ with our DFT code's ε∞ haven't been compared with measurements.", "properties": {"density": {"bar": "met", "least_change_taken_as_resolved": "12%"}, "Young's modulus": {"bar": "missed, with an error in a change of 21% (23% among films), against a bar of 11% and 64% for predicting no change", "least_change_taken_as_resolved": "26%"}, "refractive index": {"bar": "missed, with an error in a change of 4.1% among films, against a bar of 3.5% and 19% for predicting no change", "least_change_taken_as_resolved": "7%"}, "dielectric constant κ": {"bar": "missed, with an error in a change of 37% (45% among films), against a bar of 15% and 90% for predicting no change", "least_change_taken_as_resolved": "57%"}, "mean bond length": {"bar": "missed, with an error in a change of 2.7% among films, against a bar of 2% and 22% for predicting no change", "least_change_taken_as_resolved": "4%"}, "mean coordination number": {"bar": "missed, with an error in a change of 13% (15% among films), against a bar of 10% and 69% for predicting no change", "least_change_taken_as_resolved": "17%"}}}, "atoms_in_the_cell": {"Al": 8, "In": 8, "O": 66, "Sn": 21}, "density_g_per_cm3": 6.272, "youngs_modulus_gpa": 143.297, "mean_coordination": 5.784, "mean_bond_length_angstrom": 2.053, "formation_energy_ev_per_atom": -2.042, "static_dielectric_constant": 14.185, "refractive_index": 2.087, "bulk_modulus_gpa": 130.941, "shear_modulus_gpa": 54.378, "electronic_dielectric_constant": 4.157, "hse06_gap_between_levels_at_gamma_ev": 2.261, "failures": [], "structure_from_the_learned_potential": {"cubic_cell_side_angstrom": 10.754, "positions_angstrom": {"Al": [[3.95, 5.099, 5.316], [2.275, 7.176, 3.702], [7.023, 0.462, 6.389], [4.1, 8.552, 10.556], [5.532, 7.26, 4.444], [4.013, 2.868, 7.397], [8.938, 0.676, 9.175], [6.293, 4.609, 2.839]], "In": [[3.28, 5.573, 8.824], [7.016, 1.576, 1.431], [7.038, 9.41, 0.071], [10.282, 0.026, 6.409], [4.292, 9.791, 2.582], [3.804, 0.651, 9.795], [9.15, 4.415, 10.068], [9.505, 2.277, 3.609]], "O": [[8.393, 2.585, 8.762], [2.877, 1.249, 7.832], [10.415, 4.462, 4.601], [8.203, 9.038, 5.062], [5.151, 9.529, 9.429], [5.522, 7.123, 6.201], [1.1, 0.254, 1.688], [1.71, 5.931, 2.522], [7.859, 3.769, 3.716], [1.853, 6.46, 7.52], [1.583, 10.606, 5.791], [2.331, 2.091, 10.302], [5.352, 7.759, 0.719], [4.995, 2.049, 0.292], [2.433, 8.821, 3.132], [4.194, 2.101, 5.798], [2.329, 5.028, 10.674], [5.476, 10.348, 6.712], [10.717, 3.721, 7.177], [0.298, 7.652, 9.603], [1.081, 7.168, 4.998], [6.757, 6.159, 3.905], [4.968, 5.028, 1.638], [7.723, 4.715, 6.316], [5.148, 4.302, 4.363], [10.542, 8.719, 7.144], [3.565, 9.978, 0.651], [10.105, 5.717, 0.684], [9.546, 6.505, 6.015], [3.855, 6.628, 4.342], [5.696, 8.816, 3.772], [4.779, 4.432, 9.908], [0.155, 3.33, 10.041], [10.531, 1.118, 8.156], [10.496, 3.354, 2.073], [9.442, 6.885, 3.407], [7.851, 7.388, 10.399], [1.624, 10.021, 9.45], [7.334, 0.691, 10.161], [9.199, 9.554, 9.676], [10.085, 0.867, 10.721], [3.525, 0.291, 4.068], [6.16, 10.451, 1.814], [0.884, 1.952, 3.972], [7.039, 4.888, 9.202], [6.649, 0.575, 4.628], [6.866, 2.279, 6.444], [3.345, 9.007, 7.249], [0.166, 8.178, 1.345], [5.113, 6.794, 8.787], [7.417, 5.623, 1.534], [2.243, 4.594, 5.137], [10.461, 9.974, 4.241], [5.848, 2.717, 2.693], [4.671, 4.668, 6.968], [8.526, 0.778, 2.63], [2.573, 3.766, 7.947], [8.282, 0.065, 7.512], [5.145, 2.007, 8.435], [7.353, 7.754, 7.767], [2.79, 7.531, 9.981], [8.231, 8.903, 1.81], [7.619, 3.3, 0.401], [2.432, 2.997, 2.039], [9.445, 5.753, 8.484], [9.289, 1.685, 5.567]], "Sn": [[1.506, 10.736, 3.697], [8.554, 5.459, 4.542], [8.884, 7.07, 1.488], [9.172, 7.701, 8.699], [8.772, 3.056, 6.883], [1.184, 6.55, 0.523], [6.058, 5.985, 0.063], [0.211, 9.794, 0.134], [10.038, 8.157, 4.952], [5.374, 8.575, 7.648], [5.846, 2.45, 4.665], [1.165, 2.487, 8.511], [3.754, 3.663, 0.73], [7.473, 9.904, 3.407], [6.494, 5.815, 7.48], [0.727, 2.112, 0.849], [6.441, 2.812, 9.616], [3.503, 0.158, 6.179], [1.278, 3.964, 3.393], [1.624, 8.404, 8.222], [0.606, 5.454, 6.249]]}}, "structure_relaxed_by_dft": {"cubic_cell_side_angstrom": 10.743, "positions_angstrom": {"Al": [[3.935, 5.093, 5.314], [2.265, 7.171, 3.703], [7.013, 0.468, 6.384], [4.102, 8.532, 10.543], [5.516, 7.252, 4.434], [4.006, 2.866, 7.387], [8.931, 0.678, 9.163], [6.287, 4.611, 2.838]], "In": [[3.274, 5.563, 8.825], [7.001, 1.577, 1.429], [7.035, 9.403, 0.065], [10.265, 0.021, 6.396], [4.287, 9.782, 2.576], [3.794, 0.641, 9.788], [9.145, 4.411, 10.049], [9.489, 2.273, 3.601]], "O": [[8.385, 2.573, 8.753], [2.872, 1.246, 7.82], [10.394, 4.463, 4.602], [8.195, 9.03, 5.059], [5.155, 9.514, 9.416], [5.503, 7.114, 6.19], [1.108, 0.262, 1.685], [1.695, 5.925, 2.529], [7.841, 3.762, 3.722], [1.856, 6.458, 7.513], [1.577, 10.579, 5.787], [2.336, 2.091, 10.296], [5.352, 7.743, 0.723], [4.988, 2.029, 0.294], [2.425, 8.817, 3.136], [4.187, 2.1, 5.789], [2.336, 5.02, 10.678], [5.471, 10.333, 6.695], [10.713, 3.702, 7.158], [0.302, 7.65, 9.599], [1.075, 7.161, 5.001], [6.752, 6.16, 3.903], [4.963, 5.025, 1.637], [7.723, 4.718, 6.321], [5.148, 4.309, 4.37], [10.527, 8.708, 7.14], [3.56, 9.957, 0.644], [10.1, 5.709, 0.68], [9.52, 6.515, 6.014], [3.842, 6.618, 4.335], [5.686, 8.812, 3.775], [4.784, 4.415, 9.896], [0.163, 3.334, 10.023], [10.514, 1.117, 8.138], [10.488, 3.357, 2.073], [9.428, 6.872, 3.399], [7.843, 7.374, 10.379], [1.623, 10.023, 9.439], [7.324, 0.693, 10.143], [9.19, 9.546, 9.669], [10.068, 0.875, 10.711], [3.527, 0.296, 4.064], [6.149, 10.438, 1.806], [0.883, 1.951, 3.985], [7.043, 4.883, 9.179], [6.65, 0.58, 4.621], [6.856, 2.286, 6.439], [3.346, 8.998, 7.247], [0.172, 8.173, 1.352], [5.099, 6.787, 8.779], [7.41, 5.619, 1.539], [2.233, 4.586, 5.143], [10.447, 9.963, 4.216], [5.83, 2.72, 2.686], [4.663, 4.658, 6.959], [8.517, 0.771, 2.621], [2.571, 3.764, 7.944], [8.272, 0.063, 7.505], [5.131, 1.998, 8.425], [7.34, 7.735, 7.757], [2.789, 7.52, 9.971], [8.227, 8.894, 1.806], [7.603, 3.308, 0.402], [2.439, 2.994, 2.056], [9.489, 5.748, 8.469], [9.277, 1.68, 5.557]], "Sn": [[1.505, 10.732, 3.69], [8.542, 5.454, 4.543], [8.878, 7.061, 1.482], [9.167, 7.691, 8.671], [8.766, 3.051, 6.877], [1.185, 6.545, 0.525], [6.061, 5.973, 0.055], [0.212, 9.79, 0.139], [10.027, 8.148, 4.932], [5.376, 8.565, 7.635], [5.841, 2.45, 4.655], [1.166, 2.479, 8.497], [3.76, 3.646, 0.738], [7.463, 9.893, 3.4], [6.469, 5.8, 7.467], [0.729, 2.117, 0.844], [6.437, 2.795, 9.603], [3.495, 0.157, 6.17], [1.275, 3.96, 3.399], [1.619, 8.404, 8.209], [0.59, 5.454, 6.263]]}}, "run_times": ["r²SCAN response to a field in our DFT code, 4 runs (98 to 103 atoms): 26 to 28 s each on one H100."]}